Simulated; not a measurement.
{"formula": "La2Mn2Co15", "space_group": "R-3m", "property": "magnetic ground state among collinear orders", "method": {"name": "r²SCAN", "program": "dft", "known_error": "On metals of V to Ni other than oxides and halides in our tests, it told rightly whether a magnet has a net moment or is an antiferromagnet in 82 of 96, made strong magnets' net moments 14% too large on average, and gave moments to 13 of 22 that have no magnetic order. Its competing phases and elements may have used any of our builds. Put on one zero, their energies agreed within 0.13 meV per atom in nine of ten, but about one magnetic run in fifty ended in another state."}, "notes": ["The moments are spins alone, and a site's is that within a sphere whose radius is about 0.4 of its atom's shortest bond.", "A label such as Co1 counts that element's sites, in the structure's order.", "Moments that are too large can reverse the polarisation's sign, as they do in iron.", "r²SCAN puts the magnetic metals Cr, Fe and Co too low in energy beside many of their compounds, so one that has been made can seem unstable, most of all where that element is among its competing phases.", "In our tests r²SCAN made most magnetic metals' net moments too large, a few by over half. A weak moment can be several times too large, and even a large one may not be real."], "caution": "Some of these results are doubtful; see the notes after them.", "values": {"magnetic_order": "ferromagnetic", "kind_of_order_is_decided_in_this_method": true, "net_moment_μB_per_formula_unit": 31.56, "magnetisation_T": 1.44, "site_moments_μB": {"La": -0.26, "Mn": 3.52, "Co1": 1.85, "Co2": 1.91, "Co3": 1.82}, "spin_polarisation_at_fermi_level_percent": -44, "list_of_orders": [{"order": "parallel spins", "energy_meV_per_magnetic_atom": 0}, {"order": "Co opposed to Mn (spins opposed in none of the Co2–Co2 pairs at 2.37 Å, none of the Co1–Co3 pairs at 2.45 Å and all of the Co1–Mn pairs at 2.57 Å)", "energy_meV_per_magnetic_atom": 104}, {"order": "spins opposed in none of the Co2–Co2 pairs at 2.37 Å, all of the Co1–Co3 pairs at 2.45 Å and none of the Co1–Mn pairs at 2.57 Å", "energy_meV_per_magnetic_atom": 177}, {"order": "spins opposed in all of the Co2–Co2 pairs at 2.37 Å, none of the Co1–Co3 pairs at 2.45 Å and none of the Co1–Mn pairs at 2.57 Å", "energy_meV_per_magnetic_atom": 193}]}, "structure": {"cell": {"a": 8.479, "c": 12.3}, "sites": [["La", "6c", 0, 0, 0.3506], ["Mn", "6c", 0, 0, 0.1041], ["Co", "9d", 0.5, 0, 0.5], ["Co", "18f", 0.2796, 0, 0], ["Co", "18h", 0.1656, 0.8344, 0.1806]], "relaxed_in": "r²SCAN", "starting_structure": "a calculated one from the Alexandria database"}, "ground_state": {"method": "r²SCAN", "program": "dft", "energy_above_hull_meV_per_atom": 40}, "notes_on_the_results": {"notes": ["By their coarse meshes of k-points, the list's energies can be several meV off.", "The polarisation is averaged over about 0.1 eV, and is negative since it favours the minority spin.", "The opposed moments on La are too small to count in the order's name, and over 0.5 μB they would make it ferrimagnetic.", "This is the lowest state found from 11 collinear starts. The list's distances and energies, per Mn or Co atom, are from rougher runs with fewer k-points, on the structure relaxed from parallel spins. With the two compared states relaxed and with the full k-points, the best other state lies 91 meV per Mn or Co atom higher. The list leaves out further states, from +226 up."]}}